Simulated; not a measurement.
{"formula": "EuAtBr", "space_group": "Pnma", "property": "Mössbauer parameters", "of": {"nucleus": "151Eu"}, "method": {"name": "r²SCAN+rVV10", "program": "dft", "known_error": "In our tests its isomer shifts missed 26 measured ones by 1.3 mm/s on average, of a range of 14."}, "notes": ["The parameters are for atoms at rest. Velocities are for the γ ray of 21.54 keV. The coupling is eQVzz, for the ground level's tabulated quadrupole moment Q of +903 mb (Stone, IAEA, INDC(NDS)-0833, 2021).", "The isomer shift is against EuF₃, from the density at the nucleus by a straight line that is fitted to the measured shifts of 26 sites. It spreads the shifts of Eu(II) about half as widely again as they are measured. For Eu(III) it has held only in oxides and a fluoride. Beside Cl and Br, r²SCAN left that ion partly divalent, and its shift 4 mm/s too low. We haven't compared this nucleus's calculated couplings with measured ones.", "Spin–orbit coupling is left out, which can move the gradients at and beside Eu and At. In our tests it moved some heavy elements' by next to nothing, and Bi's in Bi₂Se₃ by over half.", "The gradients are those of the magnetic state, whose order, uneven filling of the orbitals or slight distortion can give a site a gradient or an asymmetry that the structure's symmetry forbids.", "The line was fitted to shifts from −13.6 to +0.8 mm/s, so one outside that range may be further off.", "The remaining notes are on the crystal's structure and ground state.", "Rough estimates, from structures that learned potentials relaxed, put some other structures of this formula higher, and DFT didn't calculate them.", "Nearly all the compounds of At from which the hull is built are copies of like elements' compounds, so a missing competing phase is likelier than usual.", "r²SCAN can make the volume of a compound of divalent Eu 5% too small. Spin–orbit coupling, left out unless a result names it, is strong in At. In our r²SCAN tests it raised four astatides' formation energies by 0.2 eV per At atom, lowered KAtF₄'s by as much, and narrowed the astatides' gaps by up to 0.9 eV.", "r²SCAN puts europium's filled 4f states too high, so the real gap may be much wider than r²SCAN's.", "The ground state's two gaps alone don't show whether spin–orbit coupling has inverted the bands.", "With spin–orbit coupling a gap in r²SCAN+rVV10 is usually too narrow, unless the bands are inverted, so it needn't be nearer the real one than the gap without.", "r²SCAN+rVV10 can choose the wrong magnetic order, or give one to a crystal that really has none."], "structure": {"cell": {"a": 8.484, "b": 4.818, "c": 9.801}, "sites": [["Eu", "4c", 0.22, 0.25, 0.1274], ["At", "4c", 0.4736, 0.25, 0.8331], ["Br", "4c", 0.3555, 0.25, 0.4357]], "relaxed_in": "r²SCAN+rVV10", "starting_structure": "a guess, made by putting other elements into another crystal's structure, with its cell estimated from like compounds, by learned potentials and a fit to DFT's volumes"}, "values": {"sites": {"Eu": {"isomer_shift_mm_per_s": -14.6, "quadrupole_coupling_mm_per_s": 3.89, "Vzz_1e21_V_per_m2": 3.1, "asymmetry": 0.64, "Vzz_axis": "at 78° to its shortest bond (to Br)"}}}, "ground_state": {"method": "r²SCAN+rVV10", "program": "dft", "energy_above_hull_meV_per_atom": 0, "magnetic_order": "ferromagnetic"}, "notes_on_the_results": {"notes": ["No hyperfine field is given, since in our tests at Eu and Gd its contact part was 3 to 8 times the whole measured field."]}, "run_times": {"this_property": ["r²SCAN+rVV10 single point with electric field gradients (12 atoms, 112 k-points, spin-polarised): 52 s on 16 vCPUs (Intel Xeon)."]}}